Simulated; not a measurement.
{"formula": "Ba4GaTaO8", "space_group": "Cmmm", "property": "lattice thermal conductivity", "of": {"temperature_K": 300}, "method": {"name": "the phonons' Boltzmann equation with three-phonon, four-phonon and isotope scattering, and wave-like tunnelling between branches, on forces from r²SCAN", "program": "The DFT code, phono3py 4.13 and FourPhonon 1.3, with our own scripts for the force constants", "known_error": "In our test of r²SCAN near 300 K on 44 crystals that are bonded in three dimensions, it lay typically 13% above single crystals' measured values and 50% above polycrystals', and one in ten was off by a factor of 2."}, "notes": ["The crystal is taken as perfectly ordered, and any mixing of its elements on one kind of site, as in a solid solution, would usually lower the conductivity, and greatly if their masses differ widely.", "The conductivity is a mean over directions, for the perfect lattice as it is at 0 K, whether or not that survives to this temperature.", "The force constants were fitted to the forces in 100 randomly displaced supercells, with Born charges found by perturbation theory with r²SCAN.", "The strongest bonds set the cubic forces' share, which says little of a loosely held atom.", "The carriers' medians are weighted by the heat that each mode carries, and that of the free path needn't be the product of the other two. These medians follow whichever modes still carry the heat, so more scattering can raise them.", "Branches are counted from the lowest at each wavevector.", "The phonons' mesh has 486 wavevectors, and a listed mode's share of the heat is that of all its equivalent wavevectors together. The modes nearest Γ also stand for the longer waves that the mesh misses, so their shares, and those of the lowest frequencies, depend on the mesh.", "Tunnelling between branches is in the conductivity, and is left out of the shares of the heat and of the medians.", "An element's sites are numbered in the order in which the structure lists them.", "Wavevectors q are in the reciprocal axes of the conventional cell. After ≡ comes the shortest equivalent one.", "The values leave out spin–orbit coupling.", "The remaining notes are on the crystal's structure and ground state.", "In a wide-gap oxide of Ti, V, Nb, Ta, Mo or W, the gap in r²SCAN is typically 0 to 15% below the measured edge of absorption, by our tests."], "values": {"conductivity_W_per_m_K": 4.4, "conductivity_by_axis_W_per_m_K": {"a": 4.8, "b": 3.6, "c": 4.6}, "isotopically_pure_conductivity_W_per_m_K": 4.4, "conductivity_in_100_nm_grains_W_per_m_K": 3.1, "conductivity_by_axis_within_one_100_nm_grain_W_per_m_K": {"a": 3.6, "b": 2.2, "c": 3.4}, "frequency_below_which_heat_is_carried_in_100_nm_grains_cm-1": {"50%": 70, "90%": 317}, "percent_of_heat_by_the_lowest_three_branches_in_100_nm_grains": 56, "lattice_thermal_diffusivity_mm2_per_s": 2.0, "isochoric_heat_capacity_MJ_per_m3_K": 2.23, "heat_carriers": {"median_free_path_nm": 32, "median_speed_km_per_s": 2.4, "median_lifetime_ps": 12, "percent_of_heat_capacity_that_carries_half_the_heat": 0.84}, "frequency_below_which_heat_is_carried_cm-1": {"50%": 52, "90%": 251}, "percent_of_heat_by_frequency_cm-1": {"0 to 50": 46, "50 to 100": 28, "100 to 150": 9, "150 to 200": 3, "200 to 250": 5, "250 to 300": 3, "300 to 350": 2, "over 350": 5}, "percent_of_heat_by_branch": {"1": 25, "2": 24, "3": 21, "4": 1, "5": 1, "6": 1, "7 to 42": 27}, "modes_that_carry_the_most_heat": [{"branch": 2, "at": "q = (0, 1/3, 0)", "equivalent_wavevectors": 2, "frequency_cm-1": 20, "speed_km_per_s": 2.3, "lifetime_ps": 140, "percent_of_heat": 3.3}, {"branch": 1, "at": "q = (1/9, 0, 0)", "equivalent_wavevectors": 2, "frequency_cm-1": 16, "speed_km_per_s": 2.5, "lifetime_ps": 150, "percent_of_heat": 3.0}, {"branch": 1, "at": "q = (1/9, 0, 1/9)", "equivalent_wavevectors": 4, "frequency_cm-1": 23, "speed_km_per_s": 2.7, "lifetime_ps": 70, "percent_of_heat": 2.9}, {"branch": 3, "at": "q = (0, 1/3, 1/9)", "equivalent_wavevectors": 4, "frequency_cm-1": 52, "speed_km_per_s": 4.5, "lifetime_ps": 21, "percent_of_heat": 2.8}, {"branch": 2, "at": "q = (1/9, 1/3, 1/9)", "equivalent_wavevectors": 8, "frequency_cm-1": 35, "speed_km_per_s": 2.8, "lifetime_ps": 33, "percent_of_heat": 2.8}, {"branch": 3, "at": "q = (1/9, 1/3, 0)", "equivalent_wavevectors": 4, "frequency_cm-1": 52, "speed_km_per_s": 4.5, "lifetime_ps": 21, "percent_of_heat": 2.8}, {"branch": 3, "at": "q = (0, 1/3, 0)", "equivalent_wavevectors": 2, "frequency_cm-1": 43, "speed_km_per_s": 4.9, "lifetime_ps": 23, "percent_of_heat": 2.4}, {"branch": 1, "at": "q = (0, 1/3, 0)", "equivalent_wavevectors": 2, "frequency_cm-1": 20, "speed_km_per_s": 2.3, "lifetime_ps": 100, "percent_of_heat": 2.4}], "heat_capacity_weighted_anharmonic_linewidth_percent_of_frequency": 2.5, "cubic_forces_at_classical_thermal_displacements_percent_of_harmonic": 16, "four_phonon_percent_of_heat_carrying_phonons_scattering": 7, "tunnelling_percent_of_conductivity": 8}, "structure": {"cell": {"a": 5.76, "b": 13.257, "c": 5.75}, "sites": [["Ba", "4i", 0, 0.3527, 0], ["Ba", "4j", 0, 0.144, 0.5], ["Ga", "2a", 0, 0, 0], ["Ta", "2c", 0.5, 0, 0.5], ["O", "4i", 0, 0.1483, 0], ["O", "4j", 0, 0.348, 0.5], ["O", "8o", 0.2559, 0, 0.2557]], "relaxed_in": "r²SCAN", "starting_structure": "a calculated one, made by putting other elements into a structure from the Materials Project or the Crystallography Open Database and relaxing it with the learned potential PET-OMat"}, "ground_state": {"method": "r²SCAN", "program": "dft", "energy_above_hull_meV_per_atom": 0, "magnetic_order": "none"}, "notes_on_the_results": {"notes": ["The conductivity would be 7% higher without four-phonon scattering, and unchanged in the relaxation-time approximation.", "Our own correction for the longest sound waves, which phono3py's mesh samples poorly, gives 14% of the conductivity.", "The grains' walls are taken to scatter every phonon. The conductivity in grains includes 0.36 W/(m K) of tunnelling, which was calculated again with the walls' scattering added to the modes' widths. The values by axis within one grain include tunnelling.", "Tunnelling isn't calculated again for the mean values without four-phonon scattering and with one isotope of each element, but is held at 0.36 W/(m K).", "By the fitted force constants, the lowest optical mode at Γ is 84 cm⁻¹, moving the atoms mostly along a, with 83% of its kinetic energy on Ba (60% on Ba1 and 23% on Ba2) and 12% on Ta; and the lowest mode of the waves that double the cell, at the zone-boundary point q = (1, 0, 0) ≡ (0, 1, 0), is 46 cm⁻¹, moving the atoms mostly along a, with 52% of its kinetic energy on Ba (30% on Ba2 and 22% on Ba1), 25% on Ta and 14% on O. A mode can be low because its atoms are heavy, so these shares needn't show which atom is held most loosely.", "A separate calculation of its harmonic spectrum, by frozen waves, found no imaginary mode at its own wavevectors."]}, "run_times": {"this_property": ["Drawing of randomly displaced supercells: 2 s on 4 vCPUs (AMD EPYC).", "r²SCAN single point, 74 runs: from 5 s (70 atoms, 4 k-points) to 19 s (70 atoms, 9 k-points) on 16 vCPUs (AMD EPYC), summing to 13 min.", "r²SCAN single point, 30 runs: from 11 s (42 atoms, 4 k-points) to 24 s (70 atoms, 3 k-points) on 4 vCPUs (AMD EPYC), summing to 8.2 min.", "r²SCAN DFPT permittivity and Born charges with their ground state (14 atoms, 48 k-points, further k-points of its own for the field's response): 20 s on 16 vCPUs (AMD EPYC).", "phono3py and FourPhonon, phonon Boltzmann transport with three-phonon scattering and randomly sampled four-phonon processes, after a fit of force constants to given forces (14 atoms, 486 three-phonon q-points): 9.2 min on 16 vCPUs (AMD EPYC).", "Together these used 6.4 vCPU-hours."]}}